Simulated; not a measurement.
{"formula": "MnInBr2F", "space_group": "P4/mmm", "property": "relaxed structure and formation energy", "method": {"name": "r²SCAN+U+rVV10 (U = 1.7 eV on Mn)", "program": "dft", "known_error": "On oxides and halides with a U in our tests, it missed measured formation enthalpies by 0.03 eV per atom and volumes by 2% on average. Its competing phases and elements may have used any of our builds. Put on one zero, their energies agreed within 0.13 meV per atom in nine of ten, but about one magnetic run in fifty ended in another state."}, "notes": ["A learned potential took the relaxation's first steps, and DFT finished it. No distortion of lower symmetry was looked for, except any that an order of spins or orbitals brings, so the crystal may be unstable against one.", "The hull is built from a list of measured and predicted phases of these elements, in the same method. Most of those were relaxed by a learned potential and then loosely by DFT, which in a few left the potential's cell as it was.", "The energies of the metals with a U, and of O₂, F₂ and Cl₂, each have a shift that is fitted to measured formation enthalpies.", "In our tests on fluorides of Cr and Co, the method favoured the metal's higher valence by about 0.2 eV per metal atom, which bears on the energy above the hull.", "Our list of phases has no other structure of this formula, so none was compared.", "Its gap is called direct or indirect in the zone of the magnetic cell, which is twice as large as the crystal's primitive cell and folds its bands.", "In our tests on five chlorides and bromides, the gap in r²SCAN with a U was up to 1.5 eV too narrow. We have tested no fluoride, whose gap may be several eV too narrow.", "r²SCAN+U+rVV10 can choose the wrong magnetic order, or give one to a crystal that really has none."], "values": {"formation_energy_eV_per_atom": -1.517, "energy_above_hull_meV_per_atom": 41, "band_gap_eV": 1.42, "gap_is_direct": true, "least_direct_gap_eV": 1.42, "density_g_per_cm3": 4.83, "volume_Å3_per_atom": 23.95, "magnetic_order": "antiferromagnetic", "kind_of_order_is_decided_in_this_method": true, "net_moment_μB_per_formula_unit": 0.0, "dimensions_of_bonding": 3, "is_polar": false, "nearest_neighbours_Å": {"Mn–F": 2.0, "Mn–Br": 2.73, "In–Br": 3.39}, "neighbours": {"Mn": "2 F at 2.00 Å (180° apart) and 4 Br at 2.73 Å [MnF₂Br₄ octahedron]", "In": "8 Br at 3.39 Å [InBr₈ cube]", "Br": "2 Mn at 2.73 Å (180° apart) and 4 In at 3.39 Å", "F": "2 Mn at 2.00 Å (180° apart)"}, "lowest_mixture_of_other_formulas": [{"formula": "MnInBr3", "space_group": "Pnma", "share_of_atoms": 0.5, "formation_energy_eV_per_atom": -1.054, "structure_is_from": "the Materials Project"}, {"formula": "MnF2", "space_group": "Pbcn", "share_of_atoms": 0.3, "formation_energy_eV_per_atom": -2.944, "structure_is_from": "the Materials Project"}, {"formula": "InBr", "space_group": "Cmcm", "share_of_atoms": 0.2, "formation_energy_eV_per_atom": -0.741, "structure_is_from": "the Materials Project"}], "energy_above_that_mixture_meV_per_atom": 41}, "structure": {"cell": {"a": 5.467, "c": 4.006}, "sites": [["Mn", "1a", 0, 0, 0], ["In", "1d", 0.5, 0.5, 0.5], ["Br", "2f", 0, 0.5, 0], ["F", "1b", 0, 0, 0.5]], "relaxed_in": "r²SCAN+U+rVV10 (U = 1.7 eV on Mn)", "before_relaxation": {"source": "a calculated one from the Alexandria database", "space_group": "P4/mmm", "cell": {"a": 5.581, "c": 4.096}, "sites": [["Mn", "1a", 0, 0, 0], ["In", "1d", 0.5, 0.5, 0.5], ["Br", "2f", 0, 0.5, 0], ["F", "1b", 0, 0, 0.5]]}}, "notes_on_the_results": {"notes": ["Through its 4 Br and 2 F, Mn shares edges with 8 In, and corners with 6 Mn (Mn–F/Br–Mn 180°). Through its 8 Br, In shares faces with 2 In, edges with 8 Mn and 4 In, and corners with 8 In.", "The formation energy is relative to Mn's fitted energy, fcc In, solid Br₂ and F₂'s fitted energy.", "The MnF₂ in the mixture lies 3 meV per atom below its usual form, which is in space group P4_2/mnm (COD 9007535).", "Occupations of the d shells' natural orbitals, out of 1 for each spin, with U = 1.7 eV on Mn: Mn, majority 1.00 × 3, 0.99, 0.97 and minority 0.10, 0.08, 0.03 × 2, 0.02."]}, "run_times": {"relaxation_and_ground_state": ["The learned potential PET-OMat, first guess at the structure, which DFT may not use (5 atoms): 12 s on 4 vCPUs (Intel Xeon).", "r²SCAN+U+rVV10 single point, 10 runs (spin-polarised): from 5 s (5 atoms, 72 k-points) to 6 s (10 atoms, 32 k-points, light settings) on 4 vCPUs (AMD EPYC), summing to 54 s.", "r²SCAN+U+rVV10 relaxation (5 atoms, 72 k-points, spin-polarised, 5 steps): 11 s on 4 vCPUs (AMD EPYC).", "r²SCAN+U+rVV10 relaxation, 2 runs (spin-polarised, 4 steps): 6 s (5 atoms, 300 k-points) and 17 s (10 atoms, 192 k-points) on 16 vCPUs.", "r²SCAN+U+rVV10 single point with band energies (10 atoms, 192 k-points, bands at 34 k-points, spin-polarised): 6 s on 16 vCPUs (AMD EPYC).", "r²SCAN+U+rVV10 single point with band energies (10 atoms, 192 k-points, bands at 3 k-points, spin-polarised): 21 s on 4 vCPUs (Intel Xeon).", "Together these used 14 vCPU-minutes."]}}